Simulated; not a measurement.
{"formula": "NdVO3", "space_group": "P-1", "property": "effective masses", "method": {"name": "r²SCAN+U without spin–orbit coupling or phonons, as the bare bands' conductivity masses, averaged over each edge's carriers at 300 K", "program": "Our DFT code and BoltzTraP2 26.3.1"}, "notes": ["A carrier's mass is the harmonic mean over directions.", "The distance to the next band is the least at one k-point, among the states within 0.1 eV of the edge.", "Real 4f levels, which are left out, can lie within the gap, and then take the place of a band edge.", "The moments are held in their order, which a real crystal may have lost at 300 K. Another order, even of nearly the same energy, can halve or double a heavy mass.", "These masses can depend strongly on the U, and with the same U two codes differed by a quarter in one of our tests. Real carriers in such a crystal may hop as small polarons, which are left out.", "The remaining notes are on the crystal's structure and ground state.", "Nd is calculated as trivalent, with its 4f electrons held in the core, so their moment and levels are left out. Its PAW file is pslibrary's, regenerated with an added f projector that was set by agreement with VASP.", "In our tests on oxides, the gap in r²SCAN with a U missed measured ones by 0.5 eV on average, and was about as often too wide as too narrow.", "r²SCAN+U can choose the wrong magnetic order, or give one to a crystal that really has none.", "With a U, an order of the d orbitals can distort a crystal far more than it really does."], "caution": "Some of these results are doubtful; see the notes after them.", "values": {"electron_mass_mₑ": 13, "electron_masses_by_direction_mₑ": {"at 28° from b": 9.7, "at 12° from the normal to the bc plane": 11, "at 11° from [011]": 27}, "electron_density_of_states_mass_mₑ": 8.5, "effective_density_of_conduction_states_at_300_K_per_cm3": 6.3e+20, "distance_to_the_next_conduction_band_of_its_spin_eV": 0.0, "hole_mass_mₑ": 7.4, "hole_masses_by_direction_mₑ": {"at 20° from c": 5.2, "at 21° from [110]": 5.6, "along [1−10]": 33}, "hole_density_of_states_mass_mₑ": 12, "effective_density_of_valence_states_at_300_K_per_cm3": 1e+21, "distance_to_the_next_valence_band_of_its_spin_eV": 0.0}, "structure": {"cell": {"a": 5.445, "b": 5.587, "c": 7.827, "alpha": 89.75, "beta": 89.77, "gamma": 88.69}, "sites": [["Nd", "2i", 0.0072, 0.5504, 0.2501], ["Nd", "2i", 0.484, 0.0532, 0.2497], ["V", "1a", 0, 0, 0], ["V", "1b", 0, 0, 0.5], ["V", "1e", 0.5, 0.5, 0], ["V", "1h", 0.5, 0.5, 0.5], ["O", "2i", 0.0886, 0.023, 0.7545], ["O", "2i", 0.2009, 0.2878, 0.4537], ["O", "2i", 0.2104, 0.2978, 0.046], ["O", "2i", 0.2936, 0.792, 0.4543], ["O", "2i", 0.2941, 0.793, 0.0449], ["O", "2i", 0.4145, 0.5246, 0.7453]], "relaxed_in": "r²SCAN+U (U = 1 eV on V)", "starting_structure": "a calculated one from the Materials Project"}, "ground_state": {"method": "r²SCAN+U", "program": "our DFT code", "energy_above_hull_meV_per_atom": 0, "magnetic_order_without_4f_moments": "antiferromagnetic"}, "notes_on_the_results": {"notes": ["The gap of these bands, 1.37 eV, is well under HSE06's, 2.79, but HSE06 can overstate the gaps of such compounds, so either may be the nearer.", "The magnetic cell is twice as large as the crystal's primitive cell. That folds the bands, so the next band can be the same one, brought from another wavevector.", "The remaining notes are on the crystal's structure and ground state.", "The crystal's structure is within 0.1 Å of space group P2_1/m.", "The crystal's relaxation began in space group Pnma with 20 atoms in the primitive cell, and didn't keep that symmetry.", "Against the structure on which the magnetic orders were first compared, the lowest one's relaxation strains the crystal by up to 2.0% and shifts atoms by up to 0.05 Å."], "on_the_method": {"known_error": "We have no test on magnets or on bands as narrow as its electrons' and holes', whose masses depend strongly on the functional and the U, and whose real carriers often hop as small polarons."}}, "run_times": {"this_property": ["Our DFT code, r²SCAN+U single point with band energies, 6 runs (40 atoms, 90 k-points, spin-polarised): from 69 s (bands at 1 k-point) to 4.0 min (bands at 294 k-points) on 16 vCPUs (AMD EPYC), summing to 19 min.", "BoltzTraP2, band interpolation and Boltzmann transport (40 atoms, 24 bands, 575 irreducible k-points): 11 s on 4 vCPUs (AMD EPYC).", "Together these used 5.0 vCPU-hours."]}}